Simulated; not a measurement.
{"formula": "UCrB4", "space_group": "Pbam", "property": "vacancy", "of": {"defect": "B vacancy", "site": ["B", "4h", 0.1146, 0.5458, 0.5], "charge": 0}, "method": {"name": "r²SCAN supercell, relaxed in a fixed cell", "program": "dft", "known_error": "In 25 pure metals the vacancy's energy was 0.3 eV from the measured one on average and up to 1.1 eV off; no alloy or metallic compound was checked, and of magnetic compounds only two oxides, whose O vacancies were 0.3 and 0.9 eV too high."}, "notes": ["It is in an antiferromagnetic supercell of 96 atoms that repeats every 9.1 Å.", "In the compound the chemical potential of B is at most its element's, and wherever it is lower, the vacancy costs less by as much.", "An element's sites are numbered in the order in which the structure lists them.", "The values leave out spin–orbit coupling.", "The remaining notes are on the crystal's structure and ground state.", "A partly filled 5f shell has several states in r²SCAN, and a calculation can end in one that is up to 0.1 eV per atom above the lowest, with another gap and another ranking of the magnetic orders. In our tests, r²SCAN's volumes for metals with moments on uranium ran from 4% too small to 7% too large.", "DFT can miss strong correlation in the 5f bands of uranium, so the real states at the Fermi level may be quite different.", "r²SCAN can give a metal moments that are too large, or that the real one lacks, and can choose the wrong order."], "caution": "Some of these results are doubtful; see the notes after them.", "values": {"formation_energy_with_its_atom_put_in_its_element_eV": 2.65, "the_same_with_no_atom_moved_eV": 2.88, "element_as": "α-rhombohedral B (space group R-3m)", "change_of_net_moment_muB": 0.1}, "structure": {"cell": {"a": 5.927, "b": 11.476, "c": 3.461}, "sites": [["U", "4g", 0.1262, 0.1506, 0], ["Cr", "4g", 0.1312, 0.4118, 0], ["B", "4h", 0.0277, 0.6915, 0.5], ["B", "4h", 0.1146, 0.5458, 0.5], ["B", "4h", 0.1355, 0.9665, 0.5], ["B", "4h", 0.2156, 0.8128, 0.5]], "relaxed_in": "r²SCAN", "starting_structure": "a calculated one from the Materials Project"}, "ground_state": {"method": "r²SCAN", "program": "dft", "energy_above_hull_meV_per_atom": 0, "magnetic_order": "antiferromagnetic"}, "notes_on_the_results": {"notes": ["Of the sites that DFT relaxed, the cheapest is B2.", "Relaxing moves the nearest atoms: 3 B by between 0.07 Å inwards and 0.12 Å outwards.", "A learned potential (PET-OMat) gave DFT its first guesses, and found no other low minimum by pushing the atoms around this vacancy. Also relaxed: B4, 0.17 eV higher (its largest move is B's 0.17 Å); B1, 0.28 eV higher (its largest move is B's 0.18 Å); B3, 0.41 eV higher (its largest move is B's 0.15 Å). That comparison is only on the relaxation's coarser k-points.", "The supercell may have ended in another state of the 5f electrons than the perfect crystal, which would shift this energy.", "The remaining notes are on the crystal's structure and ground state.", "The ground state's moments on uranium are the spins alone, without the orbital moments that spin–orbit coupling brings. The real moments on uranium, and their order, may be quite different, and in many such metals they vanish.", "Spin–orbit coupling takes the ground state's density of states at the Fermi level from 0.42 to 0.52 per eV per atom."]}, "run_times": {"this_property": ["The learned potential PET-OMat, relaxations of a supercell with a vacancy (95 atoms, 4 defect positions): 47 s on 16 vCPUs (AMD EPYC).", "r²SCAN relaxation in a fixed cell, 5 runs (16 k-points, spin-polarised): from 86 s (95 atoms, 4 steps) to 2.5 min (95 atoms, 5 steps) on 16 vCPUs (AMD EPYC), summing to 9.6 min.", "r²SCAN single point, 7 runs (spin-polarised): from 12 s (24 atoms, 64 k-points) to 9.6 min (95 atoms, 150 k-points) on 16 vCPUs (AMD EPYC), summing to 17 min.", "Together these used 7.3 vCPU-hours.", "Its runs, timed or not, include those on the perfect crystal, but not any shared ones behind its element's energy."]}}